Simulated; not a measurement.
{"series": "Adatoms on Cu(111) with Ti in a quarter of its top layer", "what_changes": "the adatom", "about": "These values are gathered from the members' own records, and the series may have further members that aren't given here. A pair of members is compared in the methods that have both. The methods disagree on it if two put it in opposite orders, each by more than any stated margin, and it's otherwise too close to tell if one is within that margin. Signs are counted likewise. A percentage is null where the mean size is within the margin. Agreement between methods doesn't show that they're right.", "quantities": [{"quantity": "barrier for hopping, in the easiest direction, in eV", "methods_and_checks": ["Plane-wave PAW in the DFT code. Sites and paths were searched on a learned potential that was corrected to each member's first method, and were converged in every semilocal one, while any hybrid's values are single points. A barrier for hopping is the highest saddle on the lowest route that was found from the adatom's lowest site to a copy of it, less that site's energy. On flat faces, mostly of metals, r²SCAN+rVV10's barriers have a median error of 26% against 87 measurements, which misses our mark of 20%. No strained, capped, alloyed or partly covered metal was among them."], "members": [{"member": "Co", "note": "Its own record lists a doubt, and the adatom is only metastable on the surface. A rearranged structure has an adsorption energy of -4.20 eV in r²SCAN+rVV10.", "r²SCAN+rVV10": 0.187, "PBEsol": 0.577, "RPBE": 0.431}, {"member": "Cu", "r²SCAN+rVV10": 0.503, "PBEsol": 0.45, "RPBE": 0.309}, {"member": "Mo", "note": "Its own record lists a doubt.", "r²SCAN+rVV10": 0.314, "PBEsol": 0.342, "RPBE": 0.368}, {"member": "Ru", "note": "Its own record lists a doubt.", "r²SCAN+rVV10": 0.669, "PBEsol": 0.866}, {"member": "W", "note": "Its own record lists a doubt, and the adatom is only metastable on the surface.", "r²SCAN+rVV10": 0.086, "PBEsol": 0.084, "RPBE": 0.205}], "agreement": {"margin": 0.02, "all methods": {"on_each_member's_sign": {"agree": 5, "disagree": 0}, "on_each_pair's_order": {"agree": 7, "disagree": 3}}, "PBEsol against r²SCAN+rVV10": {"on_each_member's_sign": {"agree": 5, "disagree": 0}, "on_each_pair's_order": {"agree": 8, "disagree": 2}, "mean_difference": 0.112, "mean_absolute_difference_as_percent_of_the_mean_size": 38.1, "mean_absolute_difference_in_changes_between_members_as_percent_of_their_mean_size": 73.2}, "RPBE against r²SCAN+rVV10": {"on_each_member's_sign": {"agree": 4, "disagree": 0}, "on_each_pair's_order": {"agree": 3, "disagree": 3}, "mean_difference": 0.0557, "mean_absolute_difference_as_percent_of_the_mean_size": 56.1, "mean_absolute_difference_in_changes_between_members_as_percent_of_their_mean_size": 100.1}}}, {"quantity": "barrier for exchange with a surface atom, in eV", "methods_and_checks": ["Plane-wave PAW in the DFT code. Sites and paths were searched on a learned potential that was corrected to each member's first method, and were converged in every semilocal one, while any hybrid's values are single points. In an exchange the adatom takes a surface atom's place, and that atom becomes the adatom. On flat faces, mostly of metals, r²SCAN+rVV10's barriers have a median error of 26% against 87 measurements, which misses our mark of 20%. No strained, capped, alloyed or partly covered metal was among them."], "members": [{"member": "Co", "note": "Its own record lists a doubt, and the adatom is only metastable on the surface. A rearranged structure has an adsorption energy of -4.20 eV in r²SCAN+rVV10.", "r²SCAN+rVV10": 0.656, "PBEsol": 0.878, "RPBE": 0.67}, {"member": "Cu", "r²SCAN+rVV10": 0.723, "PBEsol": 0.783, "RPBE": 0.575}, {"member": "Mo", "note": "Its own record lists a doubt.", "r²SCAN+rVV10": 0.685, "PBEsol": 0.727, "RPBE": 0.716}, {"member": "Ru", "note": "Its own record lists a doubt.", "r²SCAN+rVV10": 0.499, "PBEsol": 0.539, "RPBE": 0.513}], "agreement": {"margin": 0.02, "all methods": {"on_each_member's_sign": {"agree": 4, "disagree": 0}, "on_each_pair's_order": {"agree": 3, "disagree": 3}}, "PBEsol against r²SCAN+rVV10": {"on_each_member's_sign": {"agree": 4, "disagree": 0}, "on_each_pair's_order": {"agree": 4, "disagree": 2}, "mean_difference": 0.091, "mean_absolute_difference_as_percent_of_the_mean_size": 14.2, "mean_absolute_difference_in_changes_between_members_as_percent_of_their_mean_size": 80.5}, "RPBE against r²SCAN+rVV10": {"on_each_member's_sign": {"agree": 4, "disagree": 0}, "on_each_pair's_order": {"agree": 4, "disagree": 2}, "mean_difference": -0.0223, "mean_absolute_difference_as_percent_of_the_mean_size": 8.1, "mean_absolute_difference_in_changes_between_members_as_percent_of_their_mean_size": 76.6}}}, {"quantity": "adsorption energy, in eV", "methods_and_checks": ["Plane-wave PAW in the DFT code. Sites and paths were searched on a learned potential that was corrected to each member's first method, and were converged in every semilocal one, while any hybrid's values are single points. An adsorption energy is from the clean slab and the free atom, and is negative where the atom binds. Against 26 measured adsorption energies of metal atoms, nearly all on metals, r²SCAN+rVV10's median error is 26% (0.53 eV; always guessing the measured median gives 15%), and it binds too strongly in 21. That misses our mark of 10%."], "members": [{"member": "Co", "note": "Its own record lists a doubt, and the adatom is only metastable on the surface. A rearranged structure has an adsorption energy of -4.20 eV in r²SCAN+rVV10.", "r²SCAN+rVV10": -3.373, "PBEsol": -4.243, "RPBE": -3.041}, {"member": "Cu", "r²SCAN+rVV10": -3.383, "PBEsol": -3.297, "RPBE": -2.472}, {"member": "Mo", "note": "Its own record lists a doubt.", "r²SCAN+rVV10": -2.758, "PBEsol": -3.789, "RPBE": -2.697}, {"member": "Ru", "note": "Its own record lists a doubt.", "r²SCAN+rVV10": -5.02, "PBEsol": -5.92, "RPBE": -4.667}, {"member": "W", "note": "Its own record lists a doubt, and the adatom is only metastable on the surface.", "r²SCAN+rVV10": -3.844, "PBEsol": -4.634, "RPBE": -3.542}], "agreement": {"margin": 0.02, "all methods": {"on_each_member's_sign": {"agree": 5, "disagree": 0}, "on_each_pair's_order": {"agree": 8, "disagree": 1, "too_close_to_tell": 1}}, "PBEsol against r²SCAN+rVV10": {"on_each_member's_sign": {"agree": 5, "disagree": 0}, "on_each_pair's_order": {"agree": 8, "disagree": 1, "too_close_to_tell": 1}, "mean_difference": -0.701, "mean_absolute_difference_as_percent_of_the_mean_size": 20.0, "mean_absolute_difference_in_changes_between_members_as_percent_of_their_mean_size": 46.9}, "RPBE against r²SCAN+rVV10": {"on_each_member's_sign": {"agree": 5, "disagree": 0}, "on_each_pair's_order": {"agree": 8, "disagree": 1, "too_close_to_tell": 1}, "mean_difference": 0.392, "mean_absolute_difference_as_percent_of_the_mean_size": 10.7, "mean_absolute_difference_in_changes_between_members_as_percent_of_their_mean_size": 35.1}}}]}